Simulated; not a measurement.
{"material": "MgAu on 6H-SiC(0001)", "family": "contacts to silicon carbide", "design": {"semiconductor": "6H-SiC", "face": "(0001)", "contact": "MgAu"}, "name": "MgAu on 6H-SiC(0001)", "semiconductor": "6H-SiC", "semiconductor_face": "(0001)", "contact": "MgAu", "contact_structure": "relaxed from COD 1510230", "contact_space_group": "Pm-3m", "spin": "none, so any magnetic order is left out", "terminating_element": null, "segregated_element": null, "method": "Periodic cells of alternating semiconductor and contact, each with two interfaces and its own orientation of the contact, which takes the strain. The learned potential PET-MAD chose each cell's endings and arrangement. Our DFT code then relaxed all but the semiconductor's middle in r²SCAN (PAW, 480 eV). A barrier joins r²SCAN's Fermi level to the bulk's HSE06 band edges through the electrostatic potential in that middle, with spin–orbit coupling in the valence edge. It is the named face's, and the interface energy is the mean of that face's and the opposite one's. The interface energy is against the bulk semiconductor and the strained contact, whose strain energy is the learned potential's, at the chemical potentials given, which are in the middle of any range that is left free, and against the pure element for any added atoms. That with no reservoir has each cell at the potentials that favour it least, of those that the two crystals allow. A relaxation has settled once its forces are under 0.12 eV/Å and the next step promises under 0.03 eV, or once they are under 0.35 eV/Å and two steps have gained under 0.03 eV.", "check_against_measurements": {"summary": "This method failed its comparison with measurements on such contacts. Against 8 published barriers of cleanly laid or reacted contacts on bare 6H-SiC, it was 0.39 eV off (root mean square), and 0.18 eV too high on average. Seven more, on oxygen-covered 3C-SiC, were 0.71 eV too low. Over all 15, the difference between two contacts was 0.51 eV off, which is worse than the 0.41 eV of predicting none, and had the right sign in only 12 of 23 pairs that differ by 0.2 eV or more. Most compounds, and interface energies, are unchecked. The calculated gaps are 0.11 to 0.14 eV under the measured ones in Hara's thesis (Kyoto University). So these values are this method's, and aren't known to be a real contact's.", "properties": {}}, "notes": ["on this polar face the barrier is rough, as the potential's slope in the semiconductor's middle is followed in a straight line to the face", "every interface is clean and at 0 K; the search lets the outer 3 to 4 Å of each crystal mix, which for a reactive metal can take up most or all of the contact, as that may be only 11 Å thick", "the search is short and can miss the lowest arrangement, and the barriers have no image lowering or band bending", "the k-mesh is shifted to leave out the zone's centre, so states at a band's very edge aren't sampled; a negative barrier means that the Fermi level lies in the band, and its size is rough", "VASP supplied the band edges' small steps from the k-mesh to the true extrema, and the spin–orbit shift", "the search could add or remove outer atoms, so the element that meets the contact needn't be the one that usually ends this face"], "electron_barrier_eV": 1.11, "hole_barrier_eV": 1.8, "hse06_band_gap_eV": 2.91, "interface_energy_J_per_m2": 2.14, "interface_energy_with_no_reservoir_J_per_m2": 2.34, "values_are": "means over the cells", "cells_without_a_result": 0, "barrier_standard_error_eV": 0.19, "barrier_standard_error_is": "from the 0.27 eV by which such a contact's cells usually scatter", "chemical_potentials_against_the_elements_eV": {"Si": -0.36, "C": -0.36, "Mg": -0.61, "Au": -0.61}, "cells": [{"contact_face": "(111)", "contact_strains_percent": [1.6, 1.6], "area_angstrom2": 57.4, "formula": "C56Au21Mg20Si59", "electron_barrier_eV": 1.12, "hole_barrier_eV": 1.79, "interface_energy_J_per_m2": 2.13, "rough_electron_barrier_at_the_opposite_face_eV": 2.57, "k_mesh": [4, 4, 1], "largest_force_eV_per_angstrom": 0.081, "relaxation_settled": true, "thickest_mixed_layer_angstrom": 0.3, "contact_atoms": 41, "contact_atoms_over_3.6_angstrom_from_the_semiconductors": 27, "structure_from_the_learned_potential": {"lattice_angstrom": [[-1.538, 7.993, 0.0], [-6.153, -5.329, 0.0], [2.467, -0.95, 34.571]], "species": ["Au", "Au", "Au", "Mg", "Mg", "Mg", "Au", "Au", "Au", "Mg", "Si", "Si", "Si", "Mg", "C", "C", "C", "C", "C", "C", "C", "Si", "Si", "Si", "Si", "Si", "Si", "Si", "C", "C", "C", "C", "C", "C", "C", "Si", "Si", "Si", "Si", "Si", "Si", "Si", "C", "C", "C", "C", "C", "C", "C", "Si", "Si", "Si", "Si", "Si", "Si", "Si", "C", "C", "C", "C", "C", "C", "C", "Si", "Si", "Si", "Si", "Si", "Si", "Si", "C", "C", "C", "C", "C", "C", "C", "Si", "Si", "Si", "Si", "Si", "Si", "Si", "C", "C", "C", "C", "C", "C", "C", "Si", "Si", "Si", "Si", "Si", "Si", "Si", "C", "C", "C", "C", "C", "C", "C", "Si", "Si", "Si", "Si", "Si", "Si", "Si", "C", "C", "C", "C", "C", "C", "C", "Si", "Si", "Si", "Si", "Si", "Si", "Si", "Au", "Au", "Au", "Mg", "Mg", "Mg", "Au", "Au", "Au", "Mg", "Mg", "Mg", "Au", "Au", "Au", "Mg", "Mg", "Mg", "Au", "Au", "Au", "Mg", "Mg", "Mg", "Au", "Au", "Au", "Mg", "Mg", "Mg"], "cartesian_positions_angstrom": [[-4.609, -2.652, -13.122], [-3.056, 1.768, -12.896], [-1.537, 6.206, -12.241], [-5.063, 0.109, -11.965], [-0.634, 0.869, -11.958], [-3.512, 4.321, -11.954], [-5.862, 2.707, -10.803], [-0.85, 3.689, -10.855], [-2.525, -1.119, -10.85], [-3.072, 1.762, -10.035], [-5.822, -3.456, -9.663], [-4.874, 4.668, -9.664], [-4.692, -1.234, -9.666], [-1.549, 6.204, -9.403], [-3.078, 1.775, -7.888], [-1.539, 4.472, -7.865], [-6.184, 1.762, -7.87], [-1.514, -0.907, -7.865], [-4.628, 4.449, -7.825], [-6.142, -3.548, -7.826], [-4.62, -0.903, -7.829], [-4.633, 2.615, -7.315], [-1.574, 2.703, -7.316], [-3.029, 0.008, -7.315], [-1.542, 7.977, -7.249], [-6.169, 0.007, -7.249], [-3.065, 5.335, -7.245], [-4.617, -2.665, -7.164], [-4.617, -2.665, -5.3], [-6.148, -0.001, -5.33], [-3.077, -0.004, -5.364], [-4.62, 2.665, -5.365], [-0.003, 0.006, -5.33], [-1.538, 2.667, -5.364], [-3.083, 5.324, -5.328], [-6.17, -3.552, -4.722], [-1.537, 4.436, -4.736], [-4.608, -0.875, -4.722], [-6.151, 1.78, -4.735], [-1.544, -0.888, -4.735], [-3.078, 1.776, -4.754], [-4.609, 4.427, -4.722], [-6.153, -3.553, -2.831], [-1.538, 4.441, -2.831], [-4.615, -0.888, -2.831], [-6.153, 1.776, -2.831], [-1.538, -0.888, -2.831], [-3.077, 1.776, -2.831], [-4.615, 4.441, -2.831], [-1.538, 0.888, -2.204], [-3.077, 3.553, -2.204], [-6.153, -1.776, -2.204], [-1.538, 6.217, -2.204], [-3.077, -1.776, -2.204], [-4.615, 0.888, -2.204], [-6.153, 3.553, -2.204], [-1.538, 0.888, -0.317], [-3.077, 3.553, -0.317], [-6.153, -1.776, -0.317], [-1.538, 6.217, -0.317], [-3.077, -1.776, -0.317], [-4.615, 0.888, -0.317], [-6.153, 3.553, -0.317], [-4.615, -2.664, 0.314], [-6.153, 0.0, 0.314], [-3.077, 0.0, 0.314], [-4.615, 2.664, 0.314], [0.0, 0.0, 0.314], [-1.538, 2.664, 0.314], [-3.077, 5.329, 0.314], [-4.615, -2.664, 2.206], [-6.153, 0.0, 2.206], [-3.077, 0.0, 2.206], [-4.615, 2.664, 2.206], [0.0, 0.0, 2.206], [-1.538, 2.664, 2.206], [-3.077, 5.329, 2.206], [-1.538, 0.888, 2.831], [-3.077, 3.553, 2.831], [-6.153, -1.776, 2.831], [-1.538, 6.217, 2.831], [-3.077, -1.776, 2.831], [-4.615, 0.888, 2.831], [-6.153, 3.553, 2.831], [-1.545, 0.888, 4.725], [-3.072, 3.548, 4.726], [-6.152, -1.772, 4.722], [-1.538, 6.218, 4.728], [-3.074, -1.779, 4.722], [-4.612, 0.895, 4.726], [-6.157, 3.553, 4.722], [-6.163, -3.55, 5.337], [-1.537, 4.44, 5.348], [-4.609, -0.88, 5.337], [-6.152, 1.779, 5.349], [-1.541, -0.887, 5.348], [-3.077, 1.776, 5.368], [-4.612, 4.432, 5.337], [-4.611, 4.425, 7.222], [-6.169, -3.546, 7.223], [-4.601, -0.876, 7.224], [-1.538, -0.886, 7.248], [-6.154, 1.778, 7.248], [-1.537, 4.442, 7.248], [-3.076, 1.777, 7.289], [-4.614, -2.664, 7.787], [-6.153, -5.317, 7.854], [-3.085, 5.326, 7.853], [-6.144, -0.004, 7.855], [-4.626, 2.662, 7.9], [-3.068, -0.007, 7.903], [-1.535, 2.678, 7.901], [-4.614, -2.664, 9.626], [-6.147, -5.3, 9.745], [-3.105, 5.326, 9.741], [-6.134, -0.021, 9.747], [-4.644, 2.656, 9.839], [-3.06, -0.019, 9.846], [-1.533, 2.693, 9.841], [-4.67, 4.471, 10.388], [-6.101, -3.515, 10.387], [-4.616, -0.952, 10.394], [-1.553, 4.514, 10.43], [-6.211, 1.732, 10.428], [-1.472, -0.913, 10.434], [-3.078, 1.779, 10.46], [-4.651, -2.635, 12.48], [-1.528, 6.221, 12.479], [-3.122, 1.715, 12.851], [-3.604, 4.429, 13.14], [-0.529, 0.868, 13.217], [-5.183, -0.034, 13.346], [-5.693, 2.671, 14.174], [-1.093, 3.539, 14.212], [-2.568, -0.956, 14.176], [-4.692, -2.65, 15.232], [-1.546, 6.182, 15.242], [-3.18, 1.688, 15.475], [-5.236, -0.08, 16.406], [-0.535, 0.846, 16.088], [-3.671, 4.433, 15.967], [-2.596, -0.959, 17.018], [-5.708, 2.658, 17.024], [-1.153, 3.474, 17.037], [-1.547, 6.152, 18.075], [-3.222, 1.639, 18.194], [-4.726, -2.66, 18.068], [-5.224, -0.074, 19.201], [-0.592, 0.827, 18.899], [-3.674, 4.384, 18.782], [-2.579, -0.98, 19.826], [-5.73, 2.677, 19.835], [-1.188, 3.437, 19.841], [-1.548, 6.116, 20.899], [-3.241, 1.663, 20.965], [-4.713, -2.644, 20.893]]}, "structure_relaxed_in_r2scan": {"lattice_angstrom": [[-1.538, 7.993, 0.0], [-6.153, -5.329, 0.0], [2.479, -0.939, 34.542]], "species": ["Au", "Au", "Au", "Mg", "Mg", "Mg", "Au", "Au", "Au", "Mg", "Si", "Si", "Si", "Mg", "C", "C", "C", "C", "C", "C", "C", "Si", "Si", "Si", "Si", "Si", "Si", "Si", "C", "C", "C", "C", "C", "C", "C", "Si", "Si", "Si", "Si", "Si", "Si", "Si", "C", "C", "C", "C", "C", "C", "C", "Si", "Si", "Si", "Si", "Si", "Si", "Si", "C", "C", "C", "C", "C", "C", "C", "Si", "Si", "Si", "Si", "Si", "Si", "Si", "C", "C", "C", "C", "C", "C", "C", "Si", "Si", "Si", "Si", "Si", "Si", "Si", "C", "C", "C", "C", "C", "C", "C", "Si", "Si", "Si", "Si", "Si", "Si", "Si", "C", "C", "C", "C", "C", "C", "C", "Si", "Si", "Si", "Si", "Si", "Si", "Si", "C", "C", "C", "C", "C", "C", "C", "Si", "Si", "Si", "Si", "Si", "Si", "Si", "Au", "Au", "Au", "Mg", "Mg", "Mg", "Au", "Au", "Au", "Mg", "Mg", "Mg", "Au", "Au", "Au", "Mg", "Mg", "Mg", "Au", "Au", "Au", "Mg", "Mg", "Mg", "Au", "Au", "Au", "Mg", "Mg", "Mg"], "cartesian_positions_angstrom": [[-4.637, -2.675, -13.139], [-3.084, 1.752, -12.916], [-1.541, 6.217, -12.2], [-5.088, 0.103, -11.901], [-0.654, 0.886, -11.895], [-3.528, 4.316, -11.902], [-5.878, 2.704, -10.743], [-0.922, 3.728, -10.71], [-2.512, -1.099, -10.778], [-3.082, 1.774, -10.002], [-5.815, -3.45, -9.637], [-4.876, 4.681, -9.637], [-4.698, -1.236, -9.636], [-1.547, 6.225, -9.382], [-3.076, 1.774, -7.877], [-1.534, 4.462, -7.874], [-6.173, 1.764, -7.883], [-1.514, -0.901, -7.88], [-4.626, 4.453, -7.818], [-6.134, -3.549, -7.817], [-4.616, -0.907, -7.818], [-4.62, 2.622, -7.301], [-1.57, 2.685, -7.298], [-3.034, 0.014, -7.301], [-1.536, 7.984, -7.243], [-6.155, 0.005, -7.245], [-3.07, 5.333, -7.244], [-4.613, -2.666, -7.14], [-4.614, -2.665, -5.291], [-6.149, -0.001, -5.338], [-3.071, -0.006, -5.366], [-4.62, 2.663, -5.367], [0.0, 0.002, -5.337], [-1.535, 2.669, -5.366], [-3.075, 5.324, -5.338], [-6.166, -3.553, -4.717], [-1.534, 4.435, -4.728], [-4.605, -0.877, -4.718], [-6.149, 1.78, -4.729], [-1.542, -0.888, -4.729], [-3.076, 1.775, -4.746], [-4.608, 4.427, -4.718], [-6.153, -3.553, -2.831], [-1.538, 4.441, -2.831], [-4.615, -0.888, -2.831], [-6.153, 1.776, -2.831], [-1.538, -0.888, -2.831], [-3.077, 1.776, -2.831], [-4.615, 4.441, -2.831], [-1.538, 0.888, -2.204], [-3.077, 3.553, -2.204], [-6.153, -1.776, -2.204], [-1.538, 6.217, -2.204], [-3.077, -1.776, -2.204], [-4.615, 0.888, -2.204], [-6.153, 3.553, -2.204], [-1.538, 0.888, -0.317], [-3.077, 3.553, -0.317], [-6.153, -1.776, -0.317], [-1.538, 6.217, -0.317], [-3.077, -1.776, -0.317], [-4.615, 0.888, -0.317], [-6.153, 3.553, -0.317], [-4.615, -2.664, 0.314], [-6.153, 0.0, 0.314], [-3.077, 0.0, 0.314], [-4.615, 2.664, 0.314], [0.0, 0.0, 0.314], [-1.538, 2.664, 0.314], [-3.077, 5.329, 0.314], [-4.615, -2.664, 2.206], [-6.153, 0.0, 2.206], [-3.077, 0.0, 2.206], [-4.615, 2.664, 2.206], [0.0, 0.0, 2.206], [-1.538, 2.664, 2.206], [-3.077, 5.329, 2.206], [-1.538, 0.888, 2.831], [-3.077, 3.553, 2.831], [-6.153, -1.776, 2.831], [-1.538, 6.217, 2.831], [-3.077, -1.776, 2.831], [-4.615, 0.888, 2.831], [-6.153, 3.553, 2.831], [-1.544, 0.887, 4.728], [-3.072, 3.547, 4.729], [-6.15, -1.772, 4.724], [-1.538, 6.218, 4.73], [-3.073, -1.78, 4.724], [-4.612, 0.895, 4.728], [-6.157, 3.553, 4.725], [-6.162, -3.55, 5.337], [-1.536, 4.44, 5.348], [-4.606, -0.881, 5.336], [-6.152, 1.778, 5.349], [-1.54, -0.888, 5.349], [-3.075, 1.776, 5.367], [-4.611, 4.431, 5.338], [-4.611, 4.425, 7.227], [-6.168, -3.547, 7.225], [-4.6, -0.878, 7.223], [-1.536, -0.888, 7.251], [-6.153, 1.775, 7.25], [-1.536, 4.441, 7.247], [-3.075, 1.775, 7.294], [-4.615, -2.664, 7.792], [-6.151, -5.317, 7.859], [-3.085, 5.324, 7.856], [-6.141, -0.008, 7.855], [-4.628, 2.66, 7.903], [-3.066, -0.011, 7.904], [-1.532, 2.679, 7.901], [-4.617, -2.661, 9.641], [-6.143, -5.304, 9.757], [-3.1, 5.324, 9.754], [-6.129, -0.02, 9.754], [-4.643, 2.654, 9.847], [-3.052, -0.02, 9.856], [-1.53, 2.698, 9.847], [-4.669, 4.466, 10.391], [-6.106, -3.519, 10.397], [-4.608, -0.943, 10.395], [-1.546, 4.509, 10.425], [-6.202, 1.731, 10.434], [-1.473, -0.911, 10.437], [-3.072, 1.781, 10.447], [-4.614, -2.653, 12.445], [-1.501, 6.206, 12.44], [-3.148, 1.764, 12.82], [-3.611, 4.472, 13.093], [-0.505, 0.879, 13.111], [-5.189, -0.07, 13.293], [-5.708, 2.64, 14.24], [-1.14, 3.55, 14.278], [-2.53, -0.929, 14.178], [-4.687, -2.631, 15.2], [-1.542, 6.175, 15.242], [-3.196, 1.655, 15.469], [-5.25, -0.063, 16.392], [-0.535, 0.854, 15.916], [-3.688, 4.404, 15.909], [-2.598, -0.958, 17.011], [-5.752, 2.669, 17.039], [-1.149, 3.462, 17.05], [-1.538, 6.138, 18.112], [-3.245, 1.649, 18.193], [-4.734, -2.634, 18.113], [-5.22, -0.071, 19.21], [-0.596, 0.827, 18.837], [-3.674, 4.381, 18.732], [-2.535, -1.006, 19.85], [-5.768, 2.699, 19.885], [-1.217, 3.426, 19.842], [-1.552, 6.104, 20.95], [-3.258, 1.661, 20.993], [-4.723, -2.628, 20.964]]}}, {"contact_face": "(111)", "contact_strains_percent": [-0.2, -0.2], "area_angstrom2": 73.8, "formula": "C81Au28Mg28Si85", "electron_barrier_eV": 1.11, "hole_barrier_eV": 1.8, "interface_energy_J_per_m2": 2.16, "rough_electron_barrier_at_the_opposite_face_eV": 2.37, "k_mesh": [4, 4, 1], "largest_force_eV_per_angstrom": 0.068, "relaxation_settled": true, "thickest_mixed_layer_angstrom": 0.2, "contact_atoms": 56, "contact_atoms_over_3.6_angstrom_from_the_semiconductors": 39, "structure_from_the_learned_potential": {"lattice_angstrom": [[9.23, 0.0, 0.0], [-4.615, 7.993, 0.0], [-0.82, -1.366, 37.845]], "species": ["Au", "Au", "Au", "Au", "Mg", "Mg", "Mg", "Mg", "Au", "Au", "Au", "Au", "Mg", "Mg", "Mg", "Si", "Mg", "Si", "Si", "Si", "C", "C", "C", "C", "C", "C", "C", "C", "C", "Si", "Si", "Si", "Si", "Si", "Si", "Si", "Si", "Si", "C", "C", "C", "C", "C", "C", "C", "C", "C", "Si", "Si", "Si", "Si", "Si", "Si", "Si", "Si", "Si", "C", "C", "C", "C", "C", "C", "C", "C", "C", "Si", "Si", "Si", "Si", "Si", "Si", "Si", "Si", "Si", "C", "C", "C", "C", "C", "C", "C", "C", "C", "Si", "Si", "Si", "Si", "Si", "Si", "Si", "Si", "Si", "C", "C", "C", "C", "C", "C", "C", "C", "C", "Si", "Si", "Si", "Si", "Si", "Si", "Si", "Si", "Si", "C", "C", "C", "C", "C", "C", "C", "C", "C", "Si", "Si", "Si", "Si", "Si", "Si", "Si", "Si", "Si", "C", "C", "C", "C", "C", "C", "C", "C", "C", "Si", "Si", "Si", "Si", "Si", "Si", "Si", "Si", "Si", "C", "C", "C", "C", "C", "C", "C", "C", "C", "Si", "Si", "Si", "Si", "Si", "Si", "Si", "Si", "Si", "C", "C", "C", "C", "C", "C", "C", "C", "C", "Si", "Si", "Si", "Si", "Si", "Si", "Si", "Si", "Si", "Au", "Au", "Au", "Au", "Mg", "Mg", "Mg", "Mg", "Au", "Au", "Au", "Au", "Mg", "Mg", "Mg", "Mg", "Au", "Au", "Au", "Au", "Mg", "Mg", "Mg", "Mg", "Au", "Au", "Au", "Au", "Mg", "Mg", "Mg", "Mg", "Au", "Au", "Au", "Au", "Mg", "Mg", "Mg", "Mg"], "cartesian_positions_angstrom": [[3.899, 5.817, -15.956], [-0.712, 5.753, -15.85], [1.561, 1.852, -15.794], [6.209, 1.804, -15.531], [3.808, 0.41, -15.048], [8.511, 0.478, -15.0], [6.192, 4.467, -15.012], [1.715, 4.567, -14.84], [-3.131, 7.072, -14.356], [-0.697, 3.167, -14.218], [4.23, 2.901, -13.782], [1.578, 7.528, -13.792], [1.58, 1.108, -12.586], [4.364, 6.083, -12.585], [-1.334, 6.119, -12.583], [4.488, 0.793, -12.317], [6.987, 2.26, -12.16], [0.364, 3.754, -12.149], [1.534, 5.856, -12.113], [2.765, 3.729, -12.115], [4.608, 0.882, -10.423], [4.601, 6.21, -10.426], [1.526, 0.9, -10.407], [-1.536, 6.2, -10.405], [6.17, 3.509, -10.406], [7.661, 0.926, -10.405], [0.019, 3.563, -10.322], [1.54, 6.211, -10.305], [3.07, 3.558, -10.306], [-3.084, 7.101, -9.885], [4.674, 4.45, -9.835], [3.113, 7.154, -9.833], [-1.58, 4.446, -9.808], [-0.017, 1.736, -9.809], [3.034, 1.749, -9.783], [-0.046, 7.079, -9.781], [6.162, 1.782, -9.734], [1.542, 4.444, -9.65], [-3.078, 7.105, -7.902], [4.621, 4.44, -7.888], [3.078, 7.112, -7.887], [3.077, 1.772, -7.874], [-0.003, 7.108, -7.873], [-1.537, 4.438, -7.872], [-0.001, 1.778, -7.873], [6.137, 1.768, -7.842], [1.539, 4.442, -7.802], [-3.077, 5.335, -7.265], [-4.61, 7.99, -7.265], [-1.552, 7.985, -7.257], [-1.54, 2.663, -7.251], [3.099, 5.342, -7.246], [4.609, 2.673, -7.246], [1.542, 7.985, -7.246], [-0.018, 5.332, -7.232], [1.532, 2.648, -7.232], [0.0, -0.0, -5.349], [7.69, 2.664, -5.344], [6.153, 5.33, -5.349], [-1.54, 7.993, -5.347], [1.538, 2.66, -5.335], [-0.004, 5.331, -5.334], [1.537, 7.989, -5.341], [4.61, 2.666, -5.341], [3.081, 5.332, -5.341], [3.079, 7.107, -4.727], [6.151, 1.776, -4.729], [4.618, 4.442, -4.727], [-3.079, 7.104, -4.73], [-0.003, 1.773, -4.727], [-1.543, 4.44, -4.727], [-0.002, 7.107, -4.724], [3.076, 1.774, -4.724], [1.54, 4.442, -4.728], [3.077, 7.105, -2.831], [6.153, 1.776, -2.831], [4.615, 4.441, -2.831], [-3.077, 7.105, -2.831], [0.0, 1.776, -2.831], [-1.538, 4.441, -2.831], [0.0, 7.105, -2.831], [3.077, 1.776, -2.831], [1.538, 4.441, -2.831], [1.538, 6.217, -2.204], [4.615, 0.888, -2.204], [3.077, 3.553, -2.204], [4.615, 6.217, -2.204], [7.692, 0.888, -2.204], [6.153, 3.553, -2.204], [-1.538, 6.217, -2.204], [1.538, 0.888, -2.204], [0.0, 3.553, -2.204], [1.538, 6.217, -0.317], [4.615, 0.888, -0.317], [3.077, 3.553, -0.317], [4.615, 6.217, -0.317], [7.692, 0.888, -0.317], [6.153, 3.553, -0.317], [-1.538, 6.217, -0.317], [1.538, 0.888, -0.317], [0.0, 3.553, -0.317], [0.0, 0.0, 0.314], [7.692, 2.664, 0.314], [6.153, 5.329, 0.314], [-1.538, 7.993, 0.314], [1.538, 2.664, 0.314], [0.0, 5.329, 0.314], [1.538, 7.993, 0.314], [4.615, 2.664, 0.314], [3.077, 5.329, 0.314], [0.0, 0.0, 2.206], [7.692, 2.664, 2.206], [6.153, 5.329, 2.206], [-1.538, 7.993, 2.206], [1.538, 2.664, 2.206], [0.0, 5.329, 2.206], [1.538, 7.993, 2.206], [4.615, 2.664, 2.206], [3.077, 5.329, 2.206], [1.538, 6.217, 2.831], [4.615, 0.888, 2.831], [3.077, 3.553, 2.831], [4.615, 6.217, 2.831], [7.692, 0.888, 2.831], [6.153, 3.553, 2.831], [-1.538, 6.217, 2.831], [1.538, 0.888, 2.831], [0.0, 3.553, 2.831], [1.537, 6.217, 4.728], [4.609, 0.892, 4.727], [3.077, 3.547, 4.727], [4.616, 6.218, 4.727], [7.692, 0.89, 4.728], [6.149, 3.551, 4.716], [-1.538, 6.222, 4.716], [1.543, 0.892, 4.727], [0.004, 3.551, 4.716], [3.076, 7.106, 5.349], [6.146, 1.777, 5.345], [4.612, 4.436, 5.346], [-3.073, 7.111, 5.346], [0.007, 1.777, 5.346], [-1.538, 4.441, 5.318], [-0.004, 7.111, 5.346], [3.076, 1.777, 5.373], [1.541, 4.436, 5.346], [-1.538, 4.443, 7.186], [4.61, 4.434, 7.24], [-3.073, 7.115, 7.241], [1.543, 4.434, 7.242], [-0.006, 7.115, 7.242], [0.009, 1.778, 7.242], [6.144, 1.778, 7.24], [3.077, 7.107, 7.248], [3.077, 1.778, 7.299], [-1.539, 2.673, 7.815], [-3.072, 5.327, 7.814], [-0.005, 5.327, 7.817], [0.002, 0.003, 7.87], [6.15, 0.004, 7.866], [3.076, 5.328, 7.868], [-1.539, 7.986, 7.913], [1.53, 2.67, 7.913], [4.623, 2.671, 7.912], [-1.54, 2.683, 9.676], [-3.062, 5.321, 9.674], [-0.016, 5.321, 9.68], [0.0, 0.001, 9.779], [6.148, 0.004, 9.772], [3.077, 5.328, 9.775], [-1.541, 7.972, 9.861], [1.515, 2.677, 9.859], [4.634, 2.678, 9.859], [3.069, 7.108, 10.406], [-1.54, 4.442, 10.338], [6.22, 1.78, 10.42], [4.65, 4.501, 10.421], [1.505, 4.502, 10.426], [-0.07, 1.778, 10.425], [0.032, 7.048, 10.421], [-3.111, 7.046, 10.423], [3.075, 1.78, 10.476], [7.701, 1.728, 12.563], [5.397, 5.779, 12.558], [0.85, 5.83, 12.563], [3.058, 1.779, 12.868], [-1.473, 4.433, 13.239], [3.096, 4.463, 13.296], [5.394, 0.459, 13.313], [0.749, 0.427, 13.327], [5.445, 3.145, 14.195], [0.774, 3.121, 14.309], [-1.525, 7.066, 14.21], [3.061, 7.108, 14.403], [7.704, 1.795, 15.314], [5.41, 5.775, 15.29], [0.753, 5.767, 15.332], [3.076, 1.774, 15.515], [5.407, 0.437, 16.297], [3.07, 4.467, 16.269], [0.743, 0.444, 16.344], [-1.518, 4.432, 16.256], [0.778, 3.115, 17.241], [-1.528, 7.103, 17.12], [5.385, 3.114, 17.107], [3.075, 7.099, 17.178], [3.1, 1.757, 18.277], [0.763, 5.795, 18.193], [7.668, 1.773, 18.126], [5.41, 5.769, 18.07], [-1.497, 4.418, 19.115], [0.765, 0.483, 19.16], [3.056, 4.429, 19.088], [5.396, 0.443, 19.182], [0.81, 3.13, 20.198], [-1.519, 7.106, 19.92], [5.376, 3.116, 19.91], [3.071, 7.08, 19.953], [5.416, 5.787, 20.819], [7.647, 1.747, 20.918], [0.753, 5.836, 21.088], [3.129, 1.731, 21.117]]}, "structure_relaxed_in_r2scan": {"lattice_angstrom": [[9.23, 0.0, 0.0], [-4.615, 7.993, 0.0], [-0.735, -1.352, 37.736]], "species": ["Au", "Au", "Au", "Au", "Mg", "Mg", "Mg", "Mg", "Au", "Au", "Au", "Au", "Mg", "Mg", "Mg", "Si", "Mg", "Si", "Si", "Si", "C", "C", "C", "C", "C", "C", "C", "C", "C", "Si", "Si", "Si", "Si", "Si", "Si", "Si", "Si", "Si", "C", "C", "C", "C", "C", "C", "C", "C", "C", "Si", "Si", "Si", "Si", "Si", "Si", "Si", "Si", "Si", "C", "C", "C", "C", "C", "C", "C", "C", "C", "Si", "Si", "Si", "Si", "Si", "Si", "Si", "Si", "Si", "C", "C", "C", "C", "C", "C", "C", "C", "C", "Si", "Si", "Si", "Si", "Si", "Si", "Si", "Si", "Si", "C", "C", "C", "C", "C", "C", "C", "C", "C", "Si", "Si", "Si", "Si", "Si", "Si", "Si", "Si", "Si", "C", "C", "C", "C", "C", "C", "C", "C", "C", "Si", "Si", "Si", "Si", "Si", "Si", "Si", "Si", "Si", "C", "C", "C", "C", "C", "C", "C", "C", "C", "Si", "Si", "Si", "Si", "Si", "Si", "Si", "Si", "Si", "C", "C", "C", "C", "C", "C", "C", "C", "C", "Si", "Si", "Si", "Si", "Si", "Si", "Si", "Si", "Si", "C", "C", "C", "C", "C", "C", "C", "C", "C", "Si", "Si", "Si", "Si", "Si", "Si", "Si", "Si", "Si", "Au", "Au", "Au", "Au", "Mg", "Mg", "Mg", "Mg", "Au", "Au", "Au", "Au", "Mg", "Mg", "Mg", "Mg", "Au", "Au", "Au", "Au", "Mg", "Mg", "Mg", "Mg", "Au", "Au", "Au", "Au", "Mg", "Mg", "Mg", "Mg", "Au", "Au", "Au", "Au", "Mg", "Mg", "Mg", "Mg"], "cartesian_positions_angstrom": [[3.866, 5.835, -15.928], [-0.776, 5.755, -15.886], [1.527, 1.778, -15.86], [6.197, 1.814, -15.548], [3.783, 0.398, -14.991], [8.488, 0.499, -14.931], [6.148, 4.487, -14.967], [1.681, 4.509, -14.853], [-3.147, 7.109, -14.31], [-0.761, 3.208, -14.175], [4.242, 2.88, -13.75], [1.558, 7.585, -13.739], [1.542, 1.136, -12.55], [4.371, 6.116, -12.534], [-1.353, 6.086, -12.562], [4.546, 0.844, -12.278], [7.046, 2.276, -12.093], [0.388, 3.779, -12.155], [1.568, 5.873, -12.108], [2.796, 3.768, -12.112], [4.606, 0.879, -10.412], [4.609, 6.212, -10.398], [1.528, 0.895, -10.399], [-1.537, 6.2, -10.403], [6.173, 3.508, -10.389], [7.668, 0.921, -10.383], [0.024, 3.563, -10.336], [1.544, 6.207, -10.301], [3.071, 3.56, -10.306], [-3.081, 7.101, -9.862], [4.673, 4.451, -9.81], [3.117, 7.146, -9.804], [-1.572, 4.449, -9.797], [-0.005, 1.74, -9.793], [3.029, 1.752, -9.769], [-0.045, 7.072, -9.768], [6.16, 1.778, -9.713], [1.544, 4.443, -9.636], [-3.075, 7.105, -7.904], [4.622, 4.436, -7.884], [3.079, 7.11, -7.88], [3.081, 1.773, -7.874], [0.0, 7.107, -7.874], [-1.534, 4.436, -7.877], [0.001, 1.78, -7.874], [6.138, 1.765, -7.838], [1.541, 4.441, -7.802], [-3.074, 5.334, -7.262], [-4.607, 7.991, -7.26], [-1.549, 7.986, -7.253], [-1.538, 2.663, -7.246], [3.1, 5.34, -7.24], [4.61, 2.67, -7.239], [1.542, 7.984, -7.238], [-0.015, 5.332, -7.229], [1.536, 2.649, -7.229], [0.002, -0.001, -5.35], [7.691, 2.663, -5.344], [6.154, 5.329, -5.351], [-1.539, 7.993, -5.349], [1.539, 2.66, -5.336], [-0.003, 5.331, -5.337], [1.538, 7.988, -5.34], [4.611, 2.666, -5.34], [3.082, 5.331, -5.341], [3.08, 7.106, -4.724], [6.152, 1.775, -4.726], [4.618, 4.442, -4.724], [-3.077, 7.104, -4.728], [-0.001, 1.773, -4.724], [-1.542, 4.44, -4.725], [-0.002, 7.106, -4.722], [3.078, 1.773, -4.722], [1.541, 4.441, -4.725], [3.077, 7.105, -2.831], [6.153, 1.776, -2.831], [4.615, 4.441, -2.831], [-3.077, 7.105, -2.831], [0.0, 1.776, -2.831], [-1.538, 4.441, -2.831], [0.0, 7.105, -2.831], [3.077, 1.776, -2.831], [1.538, 4.441, -2.831], [1.538, 6.217, -2.204], [4.615, 0.888, -2.204], [3.077, 3.553, -2.204], [4.615, 6.217, -2.204], [7.692, 0.888, -2.204], [6.153, 3.553, -2.204], [-1.538, 6.217, -2.204], [1.538, 0.888, -2.204], [0.0, 3.553, -2.204], [1.538, 6.217, -0.317], [4.615, 0.888, -0.317], [3.077, 3.553, -0.317], [4.615, 6.217, -0.317], [7.692, 0.888, -0.317], [6.153, 3.553, -0.317], [-1.538, 6.217, -0.317], [1.538, 0.888, -0.317], [0.0, 3.553, -0.317], [0.0, 0.0, 0.314], [7.692, 2.664, 0.314], [6.153, 5.329, 0.314], [-1.538, 7.993, 0.314], [1.538, 2.664, 0.314], [0.0, 5.329, 0.314], [1.538, 7.993, 0.314], [4.615, 2.664, 0.314], [3.077, 5.329, 0.314], [0.0, 0.0, 2.206], [7.692, 2.664, 2.206], [6.153, 5.329, 2.206], [-1.538, 7.993, 2.206], [1.538, 2.664, 2.206], [0.0, 5.329, 2.206], [1.538, 7.993, 2.206], [4.615, 2.664, 2.206], [3.077, 5.329, 2.206], [1.538, 6.217, 2.831], [4.615, 0.888, 2.831], [3.077, 3.553, 2.831], [4.615, 6.217, 2.831], [7.692, 0.888, 2.831], [6.153, 3.553, 2.831], [-1.538, 6.217, 2.831], [1.538, 0.888, 2.831], [0.0, 3.553, 2.831], [1.535, 6.22, 4.73], [4.608, 0.896, 4.73], [3.074, 3.552, 4.732], [4.614, 6.221, 4.73], [7.69, 0.895, 4.732], [6.146, 3.556, 4.72], [-1.54, 6.223, 4.714], [1.541, 0.896, 4.729], [0.004, 3.556, 4.72], [3.074, 7.11, 5.35], [6.144, 1.784, 5.349], [4.607, 4.441, 5.352], [-3.073, 7.115, 5.341], [0.004, 1.785, 5.349], [-1.54, 4.444, 5.319], [-0.009, 7.114, 5.341], [3.073, 1.782, 5.376], [1.541, 4.441, 5.353], [-1.541, 4.445, 7.187], [4.603, 4.444, 7.253], [-3.071, 7.119, 7.231], [1.544, 4.446, 7.257], [-0.014, 7.119, 7.232], [0.006, 1.789, 7.247], [6.139, 1.788, 7.246], [3.073, 7.116, 7.249], [3.071, 1.786, 7.311], [-1.544, 2.68, 7.836], [-3.071, 5.334, 7.812], [-0.014, 5.335, 7.816], [0.006, 0.009, 7.857], [6.138, 0.009, 7.856], [3.075, 5.348, 7.894], [-1.543, 7.99, 7.91], [1.522, 2.682, 7.926], [4.621, 2.681, 7.925], [-1.546, 2.684, 9.708], [-3.064, 5.331, 9.669], [-0.026, 5.333, 9.678], [0.014, 0.014, 9.751], [6.126, 0.011, 9.75], [3.073, 5.377, 9.837], [-1.546, 7.981, 9.875], [1.512, 2.697, 9.89], [4.629, 2.692, 9.885], [3.07, 7.196, 10.405], [-1.547, 4.452, 10.376], [6.208, 1.77, 10.438], [4.653, 4.515, 10.432], [1.492, 4.523, 10.43], [-0.069, 1.773, 10.436], [0.025, 7.058, 10.405], [-3.115, 7.053, 10.405], [3.072, 1.786, 10.471], [7.688, 1.108, 12.425], [5.579, 5.647, 12.514], [0.655, 5.707, 12.527], [3.048, 1.937, 12.847], [-1.477, 3.992, 13.087], [3.106, 4.629, 13.203], [5.258, 0.399, 13.28], [0.874, 0.344, 13.286], [5.361, 3.134, 14.309], [0.884, 3.136, 14.417], [-1.507, 6.847, 14.19], [3.059, 7.096, 14.426], [7.734, 1.764, 15.216], [5.413, 5.772, 15.246], [0.779, 5.759, 15.338], [3.102, 1.736, 15.522], [5.446, 0.447, 16.191], [3.117, 4.504, 16.133], [0.768, 0.435, 16.197], [-1.524, 4.384, 16.093], [0.812, 3.103, 17.217], [-1.482, 7.068, 17.087], [5.395, 3.091, 17.11], [3.105, 7.092, 17.178], [3.125, 1.718, 18.276], [0.821, 5.775, 18.174], [7.685, 1.775, 18.066], [5.464, 5.736, 17.99], [-1.472, 4.409, 19.002], [0.781, 0.447, 19.046], [3.099, 4.413, 18.998], [5.424, 0.413, 19.112], [0.841, 3.091, 20.132], [-1.501, 7.073, 19.927], [5.401, 3.073, 19.91], [3.091, 7.066, 19.966], [5.436, 5.756, 20.728], [7.701, 1.738, 20.847], [0.792, 5.811, 21.043], [3.159, 1.734, 21.08]]}}], "notes_on_the_results": {"notes": ["the search could add or remove atoms at the chemical potentials given, as if from a reservoir, and the interface energy includes what that gained; had the two crystals been their only source, with pure elements left over, the same cells would give 2.34 J/m², or less if those elements reacted in turn"]}, "run_times": ["structure search with the learned potential PET-MAD, 2 runs (156 to 222 atoms): 798 to 1,220 s each on 16 vCPUs (AMD EPYC).", "r²SCAN relaxation in our DFT code, 2 runs (156 to 222 atoms): 79 to 491 s each on 16 vCPUs (Intel Xeon).", "r²SCAN single point in our DFT code (156 atoms): 742 s on 16 vCPUs (Intel Xeon).", "r²SCAN single point in our DFT code (222 atoms): 693 s on 16 vCPUs (Intel Xeon)."]}